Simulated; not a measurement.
{"formula": "Bi3FeO6", "space_group": "Cmc2_1", "property": "magnetic ground state among collinear orders", "method": {"name": "r²SCAN+U (U = 2.5 eV on Fe)", "program": "dft", "known_error": "On oxides and halides with a U in our tests, it told rightly whether a magnet has a net moment or is an antiferromagnet in 158 of 184, missed measured ordered moments by 0.3 μB on average, and gave an order to 10 of 11 that really have none."}, "notes": ["The moments are spins alone, and a site's is that within a sphere whose radius is about 0.4 of its atom's shortest bond.", "A label such as O1 counts that element's sites, in the structure's order.", "The values with spin–orbit coupling rest on a further run, with no atom moved and the spins started along c. All the others leave it out.", "In our tests on oxides, the gap in r²SCAN with a U missed measured ones by 0.5 eV on average, and was about as often too wide as too narrow.", "With spin–orbit coupling a gap in r²SCAN+U is usually too narrow, so it needn't be nearer the real one than the gap without."], "caution": "Some of these results are doubtful; see the notes after them.", "structure": {"cell": {"a": 9.512, "b": 11.786, "c": 5.503}, "sites": [["Bi", "4a", 0, 0.1028, 0], ["Bi", "8b", 0.193, 0.3836, -0.0132], ["Fe", "4a", 0, 0.3063, 0.54], ["O", "4a", 0, 0.2744, 0.2079], ["O", "4a", 0, 0.4421, 0.7199], ["O", "8b", 0.1526, 0.034, 0.252], ["O", "8b", 0.1631, 0.2468, 0.7009]], "relaxed_in": "r²SCAN+U (U = 2.5 eV on Fe)", "starting_structure": "a calculated one from the Alexandria database"}, "values": {"magnetic_order": "antiferromagnetic", "kind_of_order_is_decided_in_this_method": true, "net_moment_μB_per_formula_unit": 0.0, "site_moments_μB": {"Fe": [3.71, -3.71], "O1": [0.13, -0.13], "O2": [0.18, -0.18], "O4": [0.15, -0.15]}, "with_spin_orbit": {"sizes_of_spin_moments_μB": {"Fe": 3.71, "O": {"from": 0.0, "to": 0.17}}}, "without_it_on_the_same_k_points": {"sizes_of_spin_moments_μB": {"Fe": 3.71, "O": {"from": 0.0, "to": 0.18}}}, "list_of_orders": [{"order": "spins opposed in none of the Fe–Fe pairs at 5.33 Å and all at 5.65 Å", "energy_meV_per_magnetic_atom": -3.1}, {"order": "the ground state's order (spins opposed in all of the Fe–Fe pairs at 5.33 Å and all at 5.65 Å)", "energy_meV_per_magnetic_atom": -3.0}, {"order": "spins opposed in none of the Fe–Fe pairs at 5.33 Å and half at 5.65 Å", "energy_meV_per_magnetic_atom": -1.6}, {"order": "spins opposed in all of the Fe–Fe pairs at 5.33 Å and half at 5.65 Å", "energy_meV_per_magnetic_atom": -1.3}, {"order": "parallel spins", "energy_meV_per_magnetic_atom": 0}]}, "ground_state": {"method": "r²SCAN+U", "program": "dft", "energy_above_hull_meV_per_atom": 70}, "notes_on_the_results": {"notes": ["By their coarse meshes of k-points, the list's energies can be several meV off.", "Spins are opposed in all of the Fe–Fe pairs at 5.33 Å and in none at 5.50 Å. The spins form alternating (110) layers, 2.9 to 4.5 Å apart.", "This is the lowest state found from eight collinear starts. The list's distances and energies, per Fe, are from rougher runs with fewer k-points, on the structure relaxed from parallel spins. With the full k-points, and relaxed only where that promised a gain, this state lies 3.0 meV per Fe below parallel spins. The order that is lowest in the list has no final run to set against this one, so the pattern of the opposed spins is in doubt. The list leaves out further states, from +0.4 up."]}}